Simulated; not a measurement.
{"formula": "LaAlS3", "space_group": "P2_1/c", "property": "relaxed structure and formation energy", "method": {"name": "r²SCAN", "program": "dft", "known_error": "On compounds other than oxides and halides in our tests, it missed measured formation enthalpies by 0.06 eV per atom and volumes by 1.6% on average. Its competing phases and elements may have used any of our builds. Put on one zero, their energies agreed within 0.13 meV per atom in nine of ten, but about one magnetic run in fifty ended in another state."}, "notes": ["A learned potential took the relaxation's first steps, and DFT finished it. No distortion of lower symmetry was looked for, except any that an order of spins or orbitals brings, so the crystal may be unstable against one.", "The hull is built from a list of measured and predicted phases of these elements, in the same method. Most of those were relaxed by a learned potential and then loosely by DFT, which in a few left the potential's cell as it was.", "A label such as S1 counts that element's sites, in the structure's order.", "The formation energy is relative to double hcp La, fcc Al and orthorhombic S₈.", "The gap in r²SCAN is typically 20 to 30% too narrow, by our tests."], "values": {"formation_energy_eV_per_atom": -1.832, "energy_above_hull_meV_per_atom": 92, "cohesive_energy_eV_per_atom": 5.11, "band_gap_eV": 2.09, "gap_is_direct": false, "least_direct_gap_eV": 2.15, "density_g_per_cm3": 3.66, "volume_Å3_per_atom": 23.75, "magnetic_order": "none", "dimensions_of_bonding": 3, "is_polar": false, "nearest_neighbours_Å": {"Al–S": 2.33, "La–S": 2.88}, "neighbours": {"La": "8 S at 2.88 to 3.17 Å", "Al": "5 S at 2.33 to 2.49 Å [AlS₅ trigonal bipyramid]", "S1": "1 Al at 2.49 Å and 4 La at 2.88 to 2.98 Å", "S2": "2 Al at 2.33 and 2.36 Å (144° apart) and 2 La at 3.03 and 3.17 Å", "S3": "2 Al at 2.34 and 2.37 Å (93° apart) and 2 La at 2.90 and 3.04 Å"}, "shortest_distances_of_other_pairs_Å": {"Al–Al": 3.42, "La–Al": 3.68, "La–La": 3.82}, "lowest_mixture_of_other_formulas": [{"formula": "La3Al5S12", "space_group": "Ia-3d", "share_of_atoms": 0.533, "formation_energy_eV_per_atom": -1.761, "structure_is_from": "Alexandria"}, {"formula": "La9Al5S21", "space_group": "R3", "share_of_atoms": 0.467, "formation_energy_eV_per_atom": -2.112, "structure_is_from": "the Materials Project"}], "energy_above_that_mixture_meV_per_atom": 92}, "structure": {"cell": {"a": 8.88, "b": 7.291, "c": 8.169, "beta": 116.09}, "sites": [["La", "4e", 0.1252, 0.223, 0.0587], ["Al", "4e", 0.32, 0.6277, 0.9145], ["S", "4e", 0.0242, 0.5211, 0.7867], ["S", "4e", 0.253, 0.6887, 0.6104], ["S", "4e", 0.3877, 0.1841, 0.4522]], "relaxed_in": "r²SCAN", "before_relaxation": {"source": "a calculated one from the Alexandria database", "space_group": "P2_1/c", "cell": {"a": 8.899, "b": 7.322, "c": 8.167, "beta": 116.01}, "sites": [["La", "4e", 0.1243, 0.2227, 0.0586], ["Al", "4e", 0.32, 0.6275, 0.9143], ["S", "4e", 0.0235, 0.521, 0.7864], ["S", "4e", 0.2516, 0.6862, 0.6085], ["S", "4e", 0.3864, 0.1836, 0.4524]]}}, "notes_on_the_results": {"notes": ["Through its 8 S, La shares faces with 3 La and 1 Al, edges with 1 La and 3 Al, and corners with 4 La and 3 Al. Through its 5 S, Al shares a face with 1 La, edges with 3 La and 1 Al, and corners with 3 La and 2 Al (Al–S–Al 144°).", "Another structure of this formula, one built by analogy with a form of LaGaS₃, in space group Pna2_1, lies 91 meV per atom below the crystal. That structure has a formation energy of −1.923 eV per atom and 23.4 Å³ per atom, and is listed with 60 atoms in its primitive cell. On its own mesh of k-points, that structure's gap is 2.9 eV in r²SCAN.", "No moments survive from a start with parallel spins.", "The band gap is indirect, from Γ to the zone-boundary point k = (0.5, 0, 0). The least direct gap lies at Γ. Here k is in the reciprocal axes of the conventional cell."]}, "run_times": {"relaxation_and_ground_state": ["The learned potential PET-MAD, first guess at the structure, which DFT may not use (20 atoms): 8 s on 4 vCPUs (AMD EPYC).", "r²SCAN single point (20 atoms, 24 k-points, spin-polarised): 15 s on 4 vCPUs (AMD EPYC).", "r²SCAN single point (20 atoms, 100 k-points): 9 s on 16 vCPUs (AMD EPYC).", "r²SCAN relaxation (20 atoms, 24 k-points, 7 steps): 12 s on 16 vCPUs (AMD EPYC).", "r²SCAN single point with band energies, 2 runs (20 atoms, 24 k-points): 10 s (bands at 30 k-points) and 14 s (bands at 75 k-points) on 16 vCPUs (AMD EPYC).", "r²SCAN single point with band energies, 2 runs (20 atoms, 24 k-points, bands at 10 k-points): 16 to 18 s each on 4 vCPUs (AMD EPYC).", "Together these used 16 vCPU-minutes."]}}